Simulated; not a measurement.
{"formula": "C14H16Cl2PtS2", "space_group": "P-1", "property": "band gap", "method": {"name": "HSE06, without phonons or spin–orbit coupling, but for the values that name the coupling", "program": "dft", "known_error": ""}, "notes": ["If this gap lies between the filled and the empty d levels of Pt, excitations within that shell can absorb light far below it.", "HSE06's band edges were sought on its k-mesh, at points where the ground state's bands lie at or near their edges, and where its own levels pointed to a narrower gap. So a place that symmetry doesn't fix is usually taken from those bands, and is only rough.", "The change that spin–orbit coupling makes to the gap is from HSE06 made self-consistent with it.", "Coordinates of k are in the reciprocal axes of the conventional cell."], "structure": {"cell": {"a": 6.66, "b": 7.894, "c": 8.426, "alpha": 88.67, "beta": 72.68, "gamma": 66.17}, "sites": [["Pt", "1a", 0, 0, 0], ["C", "2i", 0.0248, 0.4196, 0.1977], ["C", "2i", 0.0348, 0.2736, 0.7111], ["C", "2i", 0.0843, 0.5696, 0.1712], ["C", "2i", 0.1519, 0.573, 0.6598], ["C", "2i", 0.2105, 0.2653, 0.5675], ["C", "2i", 0.2679, 0.4169, 0.5421], ["C", "2i", 0.3327, 0.8211, 0.2522], ["H", "2i", 0.1152, 0.2971, 0.1062], ["H", "2i", 0.1983, 0.6904, 0.6417], ["H", "2i", 0.2193, 0.5666, 0.0594], ["H", "2i", 0.3006, 0.1433, 0.4759], ["H", "2i", 0.3331, 0.7925, 0.3792], ["H", "2i", 0.4018, 0.4119, 0.4288], ["H", "2i", 0.4033, 0.9236, 0.2118], ["H", "2i", 0.4313, 0.6943, 0.1656], ["S", "2i", 0.034, 0.9233, 0.2586], ["Cl", "2i", 0.3894, 0.8358, 0.859]], "relaxed_in": "r²SCAN+rVV10", "starting_structure": "a measured one from the Crystallography Open Database"}, "values": {"band_gap_eV": 3.92, "gap_type": "indirect", "valence_top_at": "zone-boundary point k = (0.5, 0, 0)", "conduction_bottom_at": "near k = (0.29, 0.26, 0.21)", "least_direct_gap_eV": 3.95, "least_direct_gap_at": "near k = (0.33, 0.3, 0.28)", "band_gap_with_spin_orbit_eV": 3.78, "gap_type_with_spin_orbit": "indirect, but nearly direct", "least_direct_gap_with_spin_orbit_eV": 3.8}, "ground_state": {"method": "r²SCAN+rVV10", "program": "dft", "energy_above_hull_meV_per_atom": 126, "band_gap_eV": 2.78, "band_gap_with_spin_orbit_eV": 2.64, "magnetic_order": "none"}, "run_times": {"this_property": ["HSE06 single point with band energies (35 atoms, 36 k-points, bands at 8 k-points): 23 s on 32 vCPUs (Intel Xeon).", "HSE06 single point with band energies (35 atoms, 12 k-points, bands at 3 k-points): 28 s on 16 vCPUs (Intel Xeon).", "HSE06+SOC single point with band energies (35 atoms, 12 k-points, bands at 3 k-points): 2.5 min on 16 vCPUs (Intel Xeon).", "Together these used 59 vCPU-minutes."]}}